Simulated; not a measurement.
{"formula": "SrO", "space_group": "Fm-3m", "property": "a first look at the phonon spectrum and its stability", "method": {"name": "harmonic phonons in a learned potential, starting from the crystal as relaxed in r²SCAN", "program": "the learned potential PET-MAD", "settings": {"potential": "PET-MAD"}, "run_in": "PET-MAD", "by_quantity": ["standard entropy: PET-MAD, harmonic, on a structure that the potential relaxed and DFT didn't, at 298 K", "heat capacity: PET-MAD, harmonic, at constant volume, on a structure that the potential relaxed and DFT didn't, at 298 K", "highest phonon at Γ without LO–TO splitting: PET-MAD, harmonic, on a structure that the potential relaxed and DFT didn't"], "in_general": "The potential, and not DFT, relaxes the crystal. Force constants come from moving each atom in a supercell. A potential has no electric fields or spins, so the LO–TO splitting is missing. In PET-MAD, 14 of 217 non-magnetic crystals known at room temperature have imaginary modes, and nine in ten of the stable ones' entropies lie within 8% of measured ones (CRC Handbook; Robie and Hemingway, 1995). The potential gives the forces, and no DFT is run. Our own scripts relax the crystal, and find the force constants and frequencies at the calculated wavevectors. phonopy interpolates, and the scripts sum over its modes."}, "notes": ["Harmonic phonons in the learned potential PET-MAD, which learned r²SCAN, from moving each atom in a supercell at least 17 Å across. The potential itself relaxed the crystal, to 17.22 Å³ per atom, and every value here is for that structure, which DFT didn't relax. The potential has no electric fields, so a polar insulator's LO–TO splitting is missing, and the top of its spectrum may be too low.", "Dispersion: every mode's frequency in cm⁻¹ along three lines from Γ, in the reciprocal axes of the conventional cell, up to the wave that doubles the primitive cell. A point with * is interpolated."], "structure": {"cell": {"a": 5.16}, "sites": [["Sr", "4a", 0, 0, 0], ["O", "4b", 0.5, 0.5, 0.5]], "relaxed_in": "r²SCAN", "starting_structure": "a measured one from the Crystallography Open Database"}, "values": {"has_no_imaginary_phonon_by_a_learned_potential": true, "lowest_optical_phonon_at_Γ_(negative_if_imaginary)_by_a_learned_potential_in_cm⁻¹": 211, "highest_phonon_at_Γ_without_the_LO_shift_by_a_learned_potential_in_cm⁻¹": 211, "lowest_phonon_among_the_waves_that_double_the_cell_(negative_if_imaginary)_by_a_learned_potential_in_cm⁻¹": 104, "most_imaginary_phonon_(negative_or_0_if_there_is_none)_by_a_learned_potential_in_cm⁻¹": 0, "top_of_the_phonon_spectrum_by_a_learned_potential_in_cm⁻¹": 480, "mean_phonon_frequency_by_a_learned_potential_in_cm⁻¹": 219, "ratio_of_the_lowest_phonon_gap's_upper_edge_to_its_lower_(1_if_there_is_no_gap)_by_a_learned_potential": 1, "zero-point_energy_by_a_learned_potential_in_meV_per_atom": 40.8, "vibrational_entropy_at_298_K_by_a_learned_potential_in_J/(K·mol_of_atoms)": 27.6, "harmonic_heat_capacity_at_298_K_by_a_learned_potential_in_J/(K·mol_of_atoms)": 22.4}, "notes_on_the_results": {"notes": ["Stability: no mode is imaginary at the wavevectors that were calculated, and the interpolation finds none between them, though it can miss a weak instability to a uniform strain.", "At Γ the optical modes are at 211 (×3) cm⁻¹. The whole spectrum's top is 480 cm⁻¹.", "On the zone's boundary, where a wave doubles the cell, the lowest mode at each point is 104 cm⁻¹ at L and 123 cm⁻¹ at X. The softest has 100% of its kinetic energy on Sr, and moves the atoms mostly across the wavevector. Sr moves furthest.", "The spectrum has no gap wider than 6 cm⁻¹.", "The mean frequency is 219 cm⁻¹. By element it is 143 for Sr and 296 for O. At 298 K the root-mean-square displacement along one axis is 0.076 Å for Sr and 0.087 Å for O.", "The zero-point energy is 40.8 meV per atom, and the vibrational free energy, with it, is 0 meV per atom at 298 K, −114 at 600 K and −325 at 1000 K. At 298 K the entropy is 27.6 and the heat capacity at constant volume 22.4 J/(K·mol of atoms), which is 90% of 3R. These leave out anharmonicity, thermal expansion and any part of the electrons or spins.", "Along (ζ, 0, 0), ζ = 0: 0 (×3), 211 (×3); ζ = 1/4*: 62 (×2), 86, 232 (×2), 392; ζ = 1/2: 91 (×2), 155, 229 (×2), 414; ζ = 3/4*: 114 (×2), 184, 232 (×2), 351; ζ = 1: 123 (×2), 187, 238 (×2), 315.", "Along (ζ, ζ, 0), ζ = 0: as above; ζ = 1/4: 69, 74, 123, 225, 236, 469; ζ = 1/2: 103, 136, 189, 258, 265, 406; ζ = 3/4: 121, 166, 175, 255, 297, 322; ζ = 1: 123 (×2), 187, 238 (×2), 315.", "Along (ζ, ζ, ζ), ζ = 0: as above; ζ = 1/8*: 52 (×2), 79, 227 (×2), 383; ζ = 1/4*: 83 (×2), 143, 249 (×2), 474; ζ = 3/8*: 99 (×2), 211, 262 (×2), 434; ζ = 1/2: 104 (×2), 231, 270 (×2), 427."]}, "run_times": {"this_calculation": ["The learned potential PET-MAD, relaxation, and finite-displacement phonons in a supercell (256 atoms, 12 displacements): 16 s on 4 vCPUs (AMD EPYC).", "phonopy, phonon spectrum and thermal properties from given force constants (2 atoms): 2 s on 4 vCPUs (AMD EPYC).", "phonopy, phonon dispersion from given force constants (2 atoms): 2 s on 4 vCPUs (AMD EPYC).", "Together these used 80 vCPU-seconds."]}}